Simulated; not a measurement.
{"formula": "LaTaO4", "space_group": "Pbca", "property": "relaxed structure and formation energy", "method": {"name": "r²SCAN", "program": "dft", "known_error": "On oxides and halides in our tests, it missed measured formation enthalpies by 0.07 eV per atom and volumes by 1% on average. Its competing phases and elements may have used any of our builds. Put on one zero, their energies agreed within 0.13 meV per atom in nine of ten, but about one magnetic run in fifty ended in another state."}, "notes": ["The values with spin–orbit coupling rest on a further run, with no atom moved. All the others leave it out.", "The hull is built from a list of measured and predicted phases of these elements, in the same method. Most of those were relaxed by a learned potential and then loosely by DFT, which in a few left the potential's cell as it was.", "In our tests the cohesive energies of 22 transition metals missed by 0.4 eV per atom on average, and a compound carries its elements' errors in proportion.", "A label such as O1 counts that element's sites, in the structure's order.", "The formation energy is relative to double hcp La, bcc Ta and O₂ molecules.", "A real form can lie above another if it is made at high pressure or temperature. DFT can also misrank two forms, as r²SCAN puts rutile above anatase, and hcp Co above bcc.", "In a wide-gap oxide of Ti, V, Nb, Ta, Mo or W, the gap in r²SCAN is typically 0 to 15% below the measured edge of absorption, by our tests."], "caution": "Some of these results are doubtful; see the notes after them.", "structure": {"cell": {"a": 7.523, "b": 7.962, "c": 11.1}, "sites": [["La", "8c", 0.247, 0.1275, 0.0262], ["Ta", "8c", 0.0003, 0.6156, 0.7503], ["O", "8c", 0.0021, 0.1265, 0.2472], ["O", "8c", 0.07, 0.122, 0.5801], ["O", "8c", 0.0685, 0.6266, 0.5793], ["O", "8c", 0.2499, 0.126, 0.8067]], "relaxed_in": "r²SCAN", "before_relaxation": {"source": "a calculated one from the Materials Project", "space_group": "Pbca", "cell": {"a": 7.569, "b": 8.003, "c": 11.216}, "sites": [["La", "8c", 0.2463, 0.1259, 0.0252], ["Ta", "8c", 0.0039, 0.6205, 0.7513], ["O", "8c", 0.0004, 0.1222, 0.2485], ["O", "8c", 0.0663, 0.1258, 0.5789], ["O", "8c", 0.0752, 0.6258, 0.5803], ["O", "8c", 0.2464, 0.1329, 0.8085]]}}, "values": {"formation_energy_eV_per_atom": -3.502, "energy_above_hull_meV_per_atom": 19, "cohesive_energy_eV_per_atom": 7.38, "band_gap_eV": 3.24, "density_g_per_cm3": 7.67, "volume_Å3_per_atom": 13.85, "magnetic_order": "none", "formation_energy_with_spin_orbit_eV_per_atom": -3.5, "band_gap_with_spin_orbit_eV": 3.22, "dimensions_of_bonding": 3, "is_polar": false, "nearest_neighbours_Å": {"Ta–O": 1.93, "La–O": 2.44}, "neighbours": {"La": "9 O (7 at 2.44 to 2.70 and 2 at 3.07 to 3.16 Å) [2 more O at 3.68 to 3.71 Å]", "Ta": "6 O at 1.93 to 2.05 Å [TaO₆ octahedron, angles 86 to 93°]", "O1": "2 Ta at 1.93 and 2.05 Å (178° apart) and 2 La at 3.07 and 3.16 Å", "O2": "1 Ta at 1.96 Å and 3 La (1 at 2.47, 1 at 2.49 and 1 at 2.70 Å)", "O3": "1 Ta at 1.97 Å and 3 La (1 at 2.47, 1 at 2.50 and 1 at 2.65 Å)", "O4": "2 Ta at 1.98 and 1.99 Å (143° apart) and 1 La at 2.44 Å"}, "shortest_distances_of_other_pairs_Å": {"La–Ta": 3.59, "Ta–Ta": 3.76, "La–La": 3.98}, "lowest_mixture_of_other_formulas": [{"formula": "LaTa3O9", "space_group": "P2_1/m", "share_of_atoms": 0.542, "formation_energy_eV_per_atom": -3.315, "structure_is_by_analogy": true}, {"formula": "La3TaO7", "space_group": "Cmcm", "share_of_atoms": 0.458, "formation_energy_eV_per_atom": -3.646, "structure_is_from": "the Materials Project"}], "energy_above_that_mixture_meV_per_atom": -35}, "measured": ["Measured: volume 13.66 Å³/atom (diffraction)."], "notes_on_the_results": {"notes": ["DFT reaches this structure both by itself and after a learned potential has taken the relaxation's first steps. No distortion of lower symmetry was looked for, except any that an order of spins or orbitals brings, so the crystal may be unstable against one.", "The crystal's structure is within 0.1 Å of space group Pbcm.", "Through its 9 O, La shares edges with 6 La and 6 Ta, and corners with 2 La. Through its 6 O, Ta shares edges with 6 La, and corners with 4 Ta (Ta–O–Ta 143 to 178°).", "The crystal lies 19 meV per atom above another structure of this formula, a measured one (COD 1528966) in space group P2_1/c. That structure has a formation energy of −3.521 eV per atom and 13.7 Å³ per atom, and is listed with 24 atoms in its primitive cell. On its own mesh of k-points, that structure's gap is 4.1 eV in r²SCAN.", "The relaxed crystal is itself among the listed phases, one from the Materials Project, and the Materials Project or the COD lists a sample in that entry's space group, which needn't be the relaxed crystal's.", "No moments survive from a start with parallel spins.", "Whether the band gap is direct is left open, since the calculated cell is nearly 2 copies of a smaller one, whose bands it folds together."]}, "run_times": {"relaxation_and_ground_state": ["The learned potential PET-MAD, first guess at the structure, which DFT may not use (48 atoms): 12 s on 4 vCPUs (AMD EPYC).", "r²SCAN single point, 2 runs (48 atoms, 18 k-points, spin-polarised): 13 to 17 s each on 16 vCPUs (AMD EPYC).", "r²SCAN single point (48 atoms, 12 k-points): 26 s on 4 vCPUs (AMD EPYC).", "r²SCAN relaxation, 3 runs (48 atoms): from 14 s (12 k-points, 5 steps) to 26 s (18 k-points, 7 steps) on 16 vCPUs (AMD EPYC), summing to 61 s.", "r²SCAN single point with band energies, 2 runs (48 atoms, 18 k-points): 11 s (bands at 4 k-points) and 49 s (bands at 54 k-points) on 16 vCPUs (AMD EPYC).", "r²SCAN+SOC single point with band energies (48 atoms, 12 k-points, bands at 11 k-points): 51 s on 16 vCPUs (AMD EPYC).", "Together these used 56 vCPU-minutes."]}}